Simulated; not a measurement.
{"formula": "CdIn2O4", "space_group": "Fd-3m", "property": "relaxed structure and ground state", "method": {"name": "MS2", "program": "VASP 6.6.1", "in_general": "The crystal is relaxed with density functional theory in VASP, a plane-wave PAW code, using MS2, a meta-GGA functional, with spin. DFT starts from a learned potential's guess (PET-MAD or PET-OMat) where that lies near the starting structure, and from the starting structure too where the guess goes far. A few collinear magnetic orders are tried wherever a moment survives, and the relaxation keeps the starting symmetry unless such an order lowers it. All this is at 0 K, for perfectly ordered crystals, without zero-point energy, spin–orbit coupling, a Hubbard U or long-range dispersion forces. VASP gives the energies, forces and stresses, and our own optimiser moves the atoms and the cell, with the stress corrected for the finite cutoff. In our tests, runs on one structure settled in states up to 0.17 eV per atom apart, and volumes were up to 8% too small.", "caveats": ["It is calculated as a normal spinel, with all the Cd on the tetrahedral sites. Real samples can be partly inverted."]}, "structure": {"origin_choice": 2, "cell": {"a": 9.199}, "sites": [["Cd", "8a", 0.125, 0.125, 0.125], ["In", "16d", 0.5, 0.5, 0.5], ["O", "32e", 0.2629, 0.2629, 0.2629]], "relaxed_in": "MS2", "starting_structure": "a measured one from the Crystallography Open Database", "before_relaxation": {"space_group": "Fd-3m", "origin_choice": 2, "cell": {"a": 9.166}, "sites": [["Cd", "8a", 0.125, 0.125, 0.125], ["In", "16d", 0.5, 0.5, 0.5], ["O", "32e", 0.26, 0.26, 0.26]]}}, "values": {"volume_Å3_per_atom": 13.9, "density_g_per_cm3": 6.93, "formation_energy_eV_per_atom": -1.511, "band_gap_eV": 1.18, "least_direct_gap_eV": 1.25, "magnetic_order": "none"}, "measured": ["Measured at an unlisted temperature: a = 9.166 Å (Zeitschrift für Kristallographie 140, 410, 1974; COD 8104161). The relaxed volume is 1.1% larger. In the measured cell, the relaxed fractional coordinates put every atom within 0.05 Å of its measured place."], "notes_on_the_results": {"notes": ["Relaxed CdIn₂O₄: space group Fd-3m, 14 atoms in the primitive cell, 13.90 Å³ per atom, 6.93 g/cm³", "Neighbours: Cd has 4 O at 2.20 Å [CdO₄ tetrahedron]. In has 6 O at 2.19 Å [InO₆ octahedron, angles 84 to 96°]. O has 3 In at 2.19 Å and 1 Cd at 2.20 Å. The shortest In–In distance is 3.25 Å, Cd–In 3.81 Å and Cd–Cd 3.98 Å.", "Formation energy: −1.511 eV per atom, from hcp Cd (space group P6_3/mmc), tetragonal In (space group I4/mmm) and O₂ molecules.", "Magnetism: no moments survive from a start with parallel spins.", "Band gap (MS2): 1.18 eV, indirect, from L to Γ. The least direct gap is 1.25 eV, at Γ."]}, "run_times": {"this_calculation": ["VASP, MS2 single point, 2 runs (14 atoms): 3.8 min (3×3×3 k-mesh, spin-polarised, light settings) and 4.9 min (5×5×5 k-mesh) on 4 vCPUs (AMD EPYC).", "The learned potential PET-OMat, finite-difference Hessian to precondition DFT's relaxation (14 atoms): 13 s on 4 vCPUs (AMD EPYC).", "VASP, MS2 relaxation (14 atoms, 3×3×3 k-mesh, 3 steps): 6.9 min on 4 vCPUs (AMD EPYC).", "VASP, MS2 single point with band energies (14 atoms, 4×4×4 k-mesh, bands at 49 k-points): 14 min on 4 vCPUs (AMD EPYC).", "Together these used 1.9 vCPU-hours."]}}